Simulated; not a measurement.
{"formula": "BiRhSe", "space_group": "P2_13", "property": "point defect", "of": {"defect": "S on Se's site"}, "method": {"name": "HSE06 supercell at one k-point, with the atoms held where r²SCAN left them after a search in PBEsol, and corrected for its size", "program": "VASP 6.6.1, with our DFT code for the band gap and the permittivities, and pydefect 0.10.1 for the correction", "known_error": "This sort of defect wasn't checked systematically, but donors' levels deeper than 0.1 eV were 0.3 eV from measured ones on average, and anion vacancies' 0.5 eV."}, "notes": ["Charges from +2 to −2 were calculated, in a supercell of 48 atoms whose images lie 11.0 Å apart. There, at one k-point, VASP relaxed 13 defect structures with PBEsol, and then, with r²SCAN, the best at each charge that the defect held. A relaxation stops, often at its first step in the second functional, once it is predicted to gain under 4 meV more in the first or 8 meV in the second, and that gain is counted. One that runs out of steps may have up to 50 meV left. The size correction (after Kumagai and Oba) uses a static permittivity of 35.", "An electron that might trap itself beside it wasn't sought. Only the nearest neighbours are listed, so longer bonds may be left out.", "The remaining notes are on the crystal's structure and ground state.", "The ground state's two gaps alone don't show whether spin–orbit coupling has inverted the bands.", "Without spin–orbit coupling, the gap in r²SCAN of a compound of Pb, Bi or Po can be far wider than the real one, as it is in PbTe and Bi₂Te₃.", "With spin–orbit coupling a gap in r²SCAN is usually too narrow, unless the bands are inverted, so it needn't be nearer the real one than the gap without."], "structure": {"cell": {"a": 6.34}, "sites": [["Bi", "4a", 0.3709, 0.3709, 0.3709], ["Rh", "4a", 0.0127, 0.0127, 0.0127], ["Se", "4a", 0.6219, 0.6219, 0.6219]], "relaxed_in": "r²SCAN", "starting_structure": "a calculated one from the Materials Project"}, "values": {"host_band_gap_eV": 0.7, "stable_charges": [0], "transition_levels": []}, "ground_state": {"method": "r²SCAN", "program": "our DFT code", "energy_above_hull_meV_per_atom": 0, "magnetic_order": "none"}, "notes_on_the_results": {"notes": ["VASP then ran HSE06 on one of the defect's structures and on the perfect cell, with the atoms held. Those are the states that were stable in r²SCAN or might become so, and the hybrid hasn't tested any other charge. The valence-band top is the perfect cell's highest level, moved by r²SCAN's step from its k-point to the true top, and the gap of 0.7 eV is HSE06's by our DFT code. These values leave out spin–orbit coupling, which narrows the ground state's gap by 0.11 eV.", "The defect is neutral at every Fermi level, with no level found in the gap. No positive state was found to be stable in the gap. No negative state was found to be stable in the gap.", "Counting from the valence-band top, the study from r²SCAN's energies, in the same gap, has no level in the gap.", "At a charge of 0, it has 3 Rh at 2.49 to 2.53 Å and 1 Bi at 2.69 Å, where Se had 3 Rh at 2.56 Å and 1 Bi at 2.76 Å."]}, "run_times": {"this_property": ["Our DFT code, HSE06 single point with band energies (12 atoms, 54 k-points, bands at 4 k-points): 3.2 min on 16 vCPUs (Intel Xeon).", "Our DFT code, HSE06 single point (12 atoms, 54 k-points): 29 s on 16 vCPUs (Intel Xeon).", "Our DFT code, r²SCAN single point with band energies (12 atoms, 5×5×5 k-mesh, bands at 4 k-points): 16 s on 4 vCPUs (Intel Xeon).", "Our DFT code, r²SCAN DFPT Γ-point phonons, permittivity and Born charges with their ground state (12 atoms, 250 k-points, 360-point k-mesh for the field's response in a reduced basis): 33 min on 16 vCPUs (Intel Xeon).", "pydefect, finite-size charge corrections, 12 runs: 1 to 2 s each on 4 vCPUs (AMD EPYC), summing to 23 s.", "Its runs, timed or not, include those on the perfect crystal, and the semilocal search for the defect's structures."]}}